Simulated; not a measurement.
{"material": "amorphous SiO₂/largely crystalline HfO₂ with an oxide layer of 75% W and 25% Pb", "family": "dipole layers between amorphous silica and largely crystalline hafnia", "design": {"dopant": "Pb", "codopant": "W", "share": 75}, "added_cations_1e14_per_cm2": {"Pb": 1.81, "W": 5.44}, "method": "Learned potentials made this structure. NEP89 quenched the two films, and PET-MAD relaxed them, and then, with every mass set to 25 u, melted the middle of the stack at 5000 K, held it at 3200 K for 4.5 ps, cooled it to 1400 K in 9 ps and then to 100 K, and relaxed it. r²SCAN at 500 eV (PAW, Γ point, dipole correction) then relaxed it for up to 12 steps, towards 0.12 eV/Å. Atoms tagged 0 stayed where the potentials put them, and those tagged 2 moved as one body. The undoped stacks' and crystalline oxides' values were calculated beforehand in the DFT code, with the same PAW files. A threshold shift is the vacuum step of a blank, which is the same stack with a layer of HfO₂, less this stack's.", "check_against_measurements": "This method missed its check: for six elements, differences between mean shifts were 0.32 V off, where 0.25 was allowed and predicting no change gives 0.44. That supports a large change's direction, and not its size. The other quantities are unchecked. No measured shift was compared for Pb. No measured shift was compared for W.", "limits": "There is no silicon channel, gate metal or fixed charge, and the layer was put at the interface by hand. The potentials have no explicit long-range electrostatics. PET-MAD's energies favour large dipoles more than r²SCAN's do, so it probably exaggerates differences between layers. The slab's free faces can set its gap. The melt's height is fixed by an assumed volume for each oxide, which the added thickness mostly repeats.", "note": "This is one small glass. Its step scatters from glass to glass by 0.6 to 1.2 V, depending on the layer, so only the mean of many is a prediction. A state's shares are as the DFT code divides it among the atoms, and another division would give other shares.", "zero_of_the_shifts": "The blank only adds HfO₂ to HfO₂, which should shift nothing, yet its vacuum step lies 0.26 ± 0.05 V from that of the stack with no layer, for an unknown cause. So the zero of these shifts is unsure by about that much, and those from the blank were mostly more negative than the measured ones.", "threshold_shift_of_all_cells_V": {"mean": -0.523, "standard_error": 0.065, "cells": 128, "mean_from_the_stack_with_no_layer": -0.258}, "r2SCAN": {"vacuum_step_hafnia_less_silica_eV": -0.877, "slab_gap_eV": 3.631, "highest_filled_state_shares": {"O": 0.95, "Si": 0.0, "Hf": 0.05, "W": 0.0, "Pb": 0.0}, "lowest_empty_state_shares": {"O": 0.41, "Si": 0.01, "Hf": 0.02, "W": 0.45, "Pb": 0.11}, "threshold_shift_V": -1.018, "largest_force_left_eV_per_angstrom": 0.08, "dopants": {"Pb": {"effective_coordination_number": 3.48, "oxygen_bond_angstrom": 2.389, "share_of_its_oxygens_on_Si": 0.29, "share_of_its_oxygens_on_Hf": 0.14}, "W": {"effective_coordination_number": 4.04, "oxygen_bond_angstrom": 1.802, "share_of_its_oxygens_on_Si": 0.26, "share_of_its_oxygens_on_Hf": 0.41}}, "Si_O_Si_bridges": 44, "oxygens_on_one_Si": 8, "O_O_bonds": 0}, "structure_from_the_learned_potentials": {"cell_angstrom": [10.5, 10.5, 31.0], "elements": "O O O O Si Si O Si Si Si Si O O Si O O O O Si O O O Si O O O Si Si O Si Si Si Si O O O O Si O O O Si O Si O O O O Si O O O O O O Si Si O Si O O O O O Si O O O O Si O O Hf O O O O O O O O O O O O O O Hf O Hf O Hf O O Hf O O O O O Hf Hf O Hf O O O O O Hf O Hf Hf Hf O Hf O Hf O Hf O O O O O O Hf Hf Hf O Hf O O O Hf Hf Hf O O O O Hf Hf O O O W O W O O O W O O O W O O W O Pb O W Pb O O O O O O O", "tags": "1110011010111111010010010010010001010111011110111000001101001110101001011121111211222112221122121211212122222221122212121212111222121121211211121111111111111111111111111111", "positions_angstrom": [[1.97, 3.191, 10.706], [1.243, 8.223, 11.49], [2.565, 7.108, 13.388], [1.158, 9.436, 7.551], [10.282, 9.322, 8.357], [7.478, 7.491, 11.988], [2.48, 1.607, 12.812], [3.871, 9.848, 6.865], [10.305, 3.247, 14.808], [7.702, 5.45, 6.817], [3.746, 0.23, 9.74], [3.771, 7.068, 11.001], [1.572, 5.652, 11.325], [10.231, 8.83, 11.377], [2.263, 0.994, 15.343], [4.558, 8.014, 16.733], [6.388, 6.367, 6.618], [0.168, 1.657, 11.604], [8.786, 3.986, 9.21], [4.925, 8.612, 6.695], [10.248, 4.448, 9.742], [4.45, 1.598, 9.187], [5.206, 7.167, 7.378], [8.304, 1.65, 12.527], [5.641, 7.363, 8.943], [8.546, 9.056, 5.777], [5.85, 10.291, 11.823], [4.771, 2.083, 7.674], [7.656, 3.997, 6.082], [1.314, 4.565, 10.184], [1.164, 9.407, 5.939], [3.706, 4.853, 8.274], [9.131, 0.048, 6.18], [4.755, 5.037, 9.552], [3.899, 6.18, 7.338], [7.929, 3.336, 10.437], [9.299, 10.493, 7.81], [9.226, 6.056, 14.02], [6.641, 0.884, 10.868], [9.681, 6.976, 15.313], [9.624, 7.906, 7.897], [9.751, 1.038, 12.783], [6.703, 8.92, 12.173], [7.29, 2.252, 11.438], [4.606, 9.906, 10.831], [0.422, 7.996, 5.531], [2.327, 0.617, 10.412], [6.423, 6.515, 11.211], [5.123, 6.499, 10.226], [3.931, 3.467, 7.442], [6.352, 2.299, 7.541], [4.395, 0.877, 6.63], [0.125, 0.099, 5.474], [2.744, 9.601, 5.68], [10.094, 1.719, 14.229], [1.748, 1.761, 11.368], [9.46, 7.758, 6.261], [9.934, 9.92, 12.592], [7.792, 2.586, 6.888], [8.871, 6.288, 6.041], [7.874, 6.626, 13.333], [6.084, 4.517, 14.666], [8.939, 7.824, 11.316], [8.246, 1.367, 5.898], [2.473, 2.252, 14.287], [8.867, 2.793, 8.099], [9.309, 4.414, 14.233], [2.251, 5.004, 8.972], [7.91, 5.144, 8.422], [2.309, 7.012, 11.764], [3.472, 9.816, 8.453], [10.31, 9.548, 9.936], [2.069, 2.356, 20.12], [3.389, 7.841, 19.736], [1.448, 9.458, 25.524], [6.786, 1.966, 15.185], [5.06, 0.164, 16.266], [10.239, 3.266, 16.421], [5.677, 5.988, 21.468], [6.691, 5.959, 25.526], [3.134, 9.386, 21.842], [6.295, 4.102, 19.93], [1.763, 7.707, 23.707], [9.506, 9.462, 25.474], [9.502, 5.966, 25.481], [8.473, 0.518, 19.946], [0.814, 4.569, 18.938], [5.543, 0.71, 25.095], [4.293, 4.217, 23.514], [8.135, 5.963, 24.004], [5.712, 2.39, 21.593], [4.56, 7.738, 21.465], [4.293, 0.71, 23.508], [7.018, 4.212, 23.711], [7.137, 6.005, 19.994], [7.018, 0.711, 23.71], [3.132, 6.109, 21.764], [4.249, 5.97, 25.472], [8.371, 5.993, 21.899], [0.468, 2.669, 21.321], [5.547, 4.211, 25.098], [4.603, 0.68, 21.441], [7.017, 7.711, 23.713], [4.697, 4.128, 21.383], [1.766, 0.71, 23.706], [9.545, 0.711, 23.52], [9.505, 2.461, 25.475], [6.692, 9.461, 25.526], [1.763, 4.213, 23.701], [2.881, 9.459, 23.99], [4.25, 9.462, 25.463], [9.834, 0.713, 21.359], [1.898, 9.482, 20.169], [0.3, 0.709, 25.101], [9.544, 4.213, 23.521], [5.542, 7.71, 25.099], [1.268, 8.778, 15.363], [0.301, 4.21, 25.102], [8.431, 9.413, 21.89], [0.298, 7.708, 25.105], [2.196, 9.736, 17.94], [1.447, 5.956, 25.525], [0.419, 9.417, 21.612], [1.448, 2.463, 25.518], [1.941, 2.091, 17.969], [3.183, 2.386, 21.885], [7.163, 2.23, 19.934], [2.883, 5.961, 23.993], [8.133, 9.461, 24.002], [4.25, 2.462, 25.462], [9.708, 4.277, 21.454], [6.692, 2.461, 25.522], [5.947, 0.602, 19.898], [3.241, 0.685, 19.978], [8.135, 2.461, 24.001], [9.83, 7.655, 21.344], [2.882, 2.462, 23.988], [3.174, 4.12, 20.045], [8.423, 2.511, 21.716], [9.545, 7.708, 23.52], [0.493, 5.831, 21.423], [2.051, 6.016, 19.99], [7.166, 9.454, 20.233], [4.292, 7.709, 23.51], [6.073, 6.05, 18.101], [1.71, 6.021, 15.882], [4.636, 7.114, 18.211], [0.749, 0.652, 19.868], [1.543, 0.621, 17.067], [6.901, 1.841, 17.818], [7.077, 9.579, 18.02], [8.828, 5.436, 17.309], [6.761, 0.392, 16.78], [0.087, 6.438, 13.219], [6.187, 3.057, 12.347], [8.415, 7.754, 19.871], [9.754, 4.169, 18.036], [0.829, 7.71, 19.788], [3.268, 5.974, 18.18], [5.76, 2.935, 14.157], [5.723, 9.405, 21.736], [4.111, 9.511, 14.622], [1.397, 3.446, 14.432], [1.156, 7.136, 14.716], [9.187, 8.647, 17.034], [8.012, 10.193, 15.689], [8.88, 4.971, 19.75], [5.336, 0.427, 13.211], [3.958, 2.802, 14.593], [5.814, 7.847, 19.717], [8.983, 2.764, 18.82], [10.329, 0.382, 17.046]]}, "structure_after_r2SCAN": {"cell_angstrom": [10.5, 10.5, 31.0], "elements": "O O O O Si Si O Si Si Si Si O O Si O O O O Si O O O Si O O O Si Si O Si Si Si Si O O O O Si O O O Si O Si O O O O Si O O O O O O Si Si O Si O O O O O Si O O O O Si O O Hf O O O O O O O O O O O O O O Hf O Hf O Hf O O Hf O O O O O Hf Hf O Hf O O O O O Hf O Hf Hf Hf O Hf O Hf O Hf O O O O O O Hf Hf Hf O Hf O O O Hf Hf Hf O O O O Hf Hf O O O W O W O O O W O O O W O O W O Pb O W Pb O O O O O O O", "tags": "1110011010111111010010010010010001010111011110111000001101001110101001011121111211222112221122121211212122222221122212121212111222121121211211121111111111111111111111111111", "positions_angstrom": [[1.965, 3.108, 10.597], [1.259, 8.134, 11.432], [2.591, 7.07, 13.373], [1.158, 9.436, 7.551], [10.282, 9.322, 8.357], [7.531, 7.429, 11.968], [2.652, 1.677, 12.773], [3.871, 9.848, 6.865], [10.392, 3.16, 14.818], [7.702, 5.45, 6.817], [3.798, 0.204, 9.742], [3.791, 7.025, 10.999], [1.634, 5.543, 11.358], [10.259, 8.77, 11.355], [2.407, 0.908, 15.27], [4.73, 7.859, 16.744], [6.388, 6.367, 6.618], [0.272, 1.574, 11.668], [8.786, 3.986, 9.21], [4.925, 8.612, 6.695], [10.25, 4.449, 9.74], [4.45, 1.598, 9.187], [5.206, 7.167, 7.378], [8.396, 1.612, 12.518], [5.641, 7.363, 8.943], [8.546, 9.056, 5.777], [5.921, 10.241, 11.803], [4.771, 2.083, 7.674], [7.656, 3.997, 6.082], [1.325, 4.516, 10.172], [1.164, 9.407, 5.939], [3.706, 4.853, 8.274], [9.131, 0.048, 6.18], [4.774, 5.022, 9.534], [3.899, 6.18, 7.338], [7.955, 3.331, 10.454], [9.299, 10.493, 7.81], [9.294, 5.982, 14.01], [6.697, 0.877, 10.885], [9.747, 6.915, 15.3], [9.624, 7.906, 7.897], [9.818, 0.958, 12.81], [6.78, 8.871, 12.143], [7.355, 2.233, 11.472], [4.706, 9.862, 10.778], [0.422, 7.996, 5.531], [2.395, 0.536, 10.465], [6.448, 6.474, 11.199], [5.143, 6.477, 10.22], [3.931, 3.467, 7.442], [6.352, 2.299, 7.541], [4.395, 0.877, 6.63], [0.125, 0.099, 5.474], [2.744, 9.601, 5.68], [10.152, 1.63, 14.256], [1.833, 1.723, 11.374], [9.46, 7.758, 6.261], [9.97, 9.836, 12.596], [7.792, 2.586, 6.888], [8.871, 6.288, 6.041], [7.943, 6.554, 13.306], [6.243, 4.546, 14.764], [8.98, 7.753, 11.273], [8.246, 1.367, 5.898], [2.595, 2.22, 14.288], [8.867, 2.793, 8.099], [9.403, 4.344, 14.244], [2.251, 5.004, 8.972], [7.91, 5.144, 8.422], [2.328, 6.941, 11.756], [3.472, 9.816, 8.453], [10.32, 9.537, 9.937], [2.222, 2.165, 20.098], [3.542, 7.648, 19.719], [1.604, 9.268, 25.52], [6.832, 1.923, 15.213], [5.136, 0.042, 16.251], [10.353, 3.146, 16.425], [5.829, 5.81, 21.468], [6.847, 5.77, 25.522], [3.281, 9.2, 21.826], [6.441, 3.923, 19.938], [1.919, 7.518, 23.703], [9.662, 9.273, 25.47], [9.658, 5.777, 25.477], [8.628, 0.33, 19.93], [0.959, 4.403, 18.913], [5.699, 0.52, 25.091], [4.449, 4.028, 23.51], [8.291, 5.774, 24.0], [5.859, 2.213, 21.604], [4.706, 7.557, 21.465], [4.449, 0.521, 23.504], [7.174, 4.022, 23.707], [7.274, 5.82, 19.991], [7.173, 0.522, 23.706], [3.288, 5.917, 21.753], [4.405, 5.78, 25.468], [8.526, 5.813, 21.895], [0.62, 2.502, 21.292], [5.703, 4.022, 25.094], [4.745, 0.495, 21.437], [7.173, 7.522, 23.709], [4.84, 3.947, 21.381], [1.922, 0.52, 23.702], [9.701, 0.522, 23.516], [9.661, 2.272, 25.471], [6.848, 9.272, 25.522], [1.919, 4.024, 23.697], [3.037, 9.27, 23.986], [4.406, 9.273, 25.459], [9.982, 0.534, 21.35], [2.043, 9.3, 20.152], [0.456, 0.52, 25.097], [9.7, 4.024, 23.517], [5.698, 7.521, 25.095], [1.346, 8.764, 15.359], [0.457, 4.021, 25.098], [8.583, 9.229, 21.88], [0.454, 7.519, 25.101], [2.321, 9.565, 17.914], [1.603, 5.767, 25.521], [0.566, 9.228, 21.596], [1.604, 2.274, 25.514], [2.077, 1.876, 17.932], [3.33, 2.194, 21.87], [7.307, 2.054, 19.952], [3.039, 5.772, 23.989], [8.289, 9.272, 23.998], [4.406, 2.273, 25.458], [9.86, 4.096, 21.461], [6.847, 2.272, 25.518], [6.105, 0.425, 19.923], [3.397, 0.498, 19.953], [8.291, 2.272, 23.997], [9.981, 7.47, 21.332], [3.038, 2.273, 23.984], [3.323, 3.933, 20.033], [8.579, 2.319, 21.711], [9.701, 7.519, 23.516], [0.649, 5.637, 21.409], [2.197, 5.824, 19.983], [7.308, 9.272, 20.241], [4.448, 7.52, 23.506], [6.211, 5.857, 18.105], [1.795, 6.019, 15.86], [4.775, 6.929, 18.204], [0.903, 0.473, 19.884], [1.685, 0.43, 16.994], [6.968, 1.702, 17.837], [7.152, 9.442, 18.01], [8.978, 5.314, 17.32], [6.829, 0.267, 16.791], [0.138, 6.392, 13.201], [6.279, 3.035, 12.42], [8.563, 7.581, 19.854], [9.874, 4.027, 18.05], [0.976, 7.521, 19.782], [3.404, 5.794, 18.149], [5.859, 2.982, 14.234], [5.874, 9.215, 21.742], [4.251, 9.395, 14.57], [1.473, 3.374, 14.425], [1.195, 7.119, 14.711], [9.269, 8.575, 17.048], [8.097, 10.131, 15.687], [9.028, 4.799, 19.757], [5.392, 0.325, 13.201], [4.053, 2.84, 14.624], [5.958, 7.662, 19.713], [9.095, 2.604, 18.798], [10.466, 0.241, 17.018]]}, "run_times": ["melt and quench of 2 cells with the learned potential PET-MAD, 64 runs (172 atoms): 2,232 to 5,396 s each on 4 vCPUs (AMD EPYC, Intel Xeon).", "r²SCAN relaxation, 128 runs (172 atoms): 120 to 1,000 s each on 16 vCPUs (AMD EPYC, Intel Xeon).", "HSE06 single point, 4 runs (172 atoms): 479 to 562 s each on 16 vCPUs (AMD EPYC)."]}